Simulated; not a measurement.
{"formula": "Sc4PtAu3", "space_group": "Pmmm", "property": "Bader charges", "method": {"name": "r²SCAN, with Bader's analysis of the density", "program": "our DFT code", "known_error": "In our tests on over 100 crystals, our DFT code's and VASP's mean charges of an element differed by 0.01 e in the median, and by about 0.3 e at most, in perchlorates, where our DFT code's match a calculation with all the electrons."}, "notes": ["A Bader charge is not an oxidation state: in a salt it's usually smaller, and in an alloy it also counts how the atoms share the space.", "Our own script averages the atoms' charges, and gives any maximum of the density on a bond between two like atoms of a non-metal or metalloid to those atoms.", "Electrons between the atoms, as in an electride, count as an atom's unless the density has a maximum there.", "The values leave out spin–orbit coupling."], "caution": "The crystal's structure or ground state is in some doubt; see the notes after the results.", "structure": {"cell": {"a": 3.361, "b": 4.753, "c": 9.491}, "sites": [["Sc", "1a", 0, 0, 0], ["Sc", "1c", 0, 0, 0.5], ["Sc", "2r", 0, 0.5, 0.241], ["Pt", "1f", 0.5, 0.5, 0], ["Au", "1h", 0.5, 0.5, 0.5], ["Au", "2s", 0.5, 0, 0.252]], "relaxed_in": "r²SCAN", "starting_structure": "a calculated one from the Alexandria database"}, "values": {"mean_charges_e": {"Sc": 1.67, "Pt": -1.87, "Au": -1.6}, "mean_basin_volumes_Å3": {"Sc": 10.7, "Pt": 27.4, "Au": 27.1}}, "ground_state": {"method": "r²SCAN", "program": "our DFT code", "energy_above_hull_meV_per_atom": 10, "magnetic_order": "none"}, "notes_on_the_results": {"notes": ["The remaining notes are on the crystal's structure and ground state.", "Another structure of this formula, one built by analogy with a form of Ba₄PtAu₃, in space group Pmm2, lies 5 meV per atom below the crystal."]}, "run_times": {"this_property": ["Our DFT code, r²SCAN single point with Bader charges (8 atoms, 576 k-points): 23 s on 4 vCPUs (AMD EPYC)."]}}